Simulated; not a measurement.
{"formula": "LiCe2HfS5", "space_group": "Cmc2_1", "property": "Bader charges", "method": {"name": "r²SCAN, with Bader's analysis of the density", "program": "our DFT code", "known_error": "In our tests on over 100 crystals, our DFT code's and VASP's mean charges of an element differed by 0.01 e in the median, and by about 0.3 e at most, in perchlorates, where our DFT code's match a calculation with all the electrons."}, "notes": ["Sites are numbered by element in the order of the structure's list, and are given only where an element's atoms differ by 0.05 e or more.", "A Bader charge is not an oxidation state: in a salt it's usually smaller, and in an alloy it also counts how the atoms share the space.", "Our own script averages the atoms' charges, and gives any maximum of the density on a bond between two like atoms of a non-metal or metalloid to those atoms.", "Electrons between the atoms, as in an electride, count as an atom's unless the density has a maximum there.", "The values leave out spin–orbit coupling.", "The remaining notes are on the crystal's structure and ground state.", "r²SCAN leaves the 4f electron of trivalent Ce at the Fermi level, which can make an insulator a metal. A partly filled 4f shell has several states in r²SCAN, and a calculation can end in one that is up to 0.1 eV per atom above the lowest.", "r²SCAN can give a metal moments that are too large, or that the real one lacks, and can choose the wrong order."], "caution": "The crystal's structure or ground state is in some doubt; see the notes after the results.", "structure": {"cell": {"a": 3.902, "b": 16.454, "c": 11.75}, "sites": [["Li", "4a", 0, 0.0456, 0], ["Ce", "4a", 0, 0.3697, 0.1518], ["Ce", "4a", 0, 0.3912, 0.7668], ["Hf", "4a", 0, 0.3017, 0.4428], ["S", "4a", 0, 0.0045, 0.6814], ["S", "4a", 0, 0.1446, 0.4536], ["S", "4a", 0, 0.1904, 0.0912], ["S", "4a", 0, 0.2146, 0.7953], ["S", "4a", 0, 0.4462, 0.4]], "relaxed_in": "r²SCAN", "starting_structure": "a calculated one from the Alexandria database"}, "values": {"mean_charges_e": {"Li": 0.87, "Ce": 1.83, "Hf": 2.09, "S": -1.32}, "charges_of_unlike_sites_e": {"S1": -1.31, "S2": -1.32, "S3": -1.36, "S4": -1.31, "S5": -1.31}, "mean_basin_volumes_Å3": {"Li": 3.2, "Ce": 20.1, "Hf": 13.1, "S": 26.4}}, "ground_state": {"method": "r²SCAN", "program": "our DFT code", "energy_above_hull_meV_per_atom": 43, "magnetic_order": "ferromagnetic", "kind_of_order_is_decided_in_this_method": false}, "notes_on_the_results": {"notes": ["The remaining notes are on the crystal's structure and ground state.", "The magnetic order is undecided, since the lowest states are too close to rank with confidence."]}, "run_times": {"this_property": ["Our DFT code, r²SCAN single point with Bader charges, with its SCF unconverged (36 atoms, 120 k-points, spin-polarised): 29 min on 16 vCPUs (Intel Xeon).", "Our DFT code, r²SCAN single point with Bader charges (36 atoms, 120 k-points, spin-polarised): 58 min on 32 vCPUs (AMD EPYC).", "Together these used 39 vCPU-hours."]}}